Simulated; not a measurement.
{"material": "amorphous SiO₂/largely crystalline HfO₂ with an oxide layer of 75% Tc and 25% Ge", "family": "dipole layers between amorphous silica and largely crystalline hafnia", "design": {"dopant": "Ge", "codopant": "Tc", "share": 75}, "added_cations_1e14_per_cm2": {"Ge": 1.81, "Tc": 5.44}, "method": "Learned potentials made this structure. NEP89 quenched the two films, and PET-MAD relaxed them, and then, with every mass set to 25 u, melted the middle of the stack at 5000 K, held it at 3200 K for 4.5 ps, cooled it to 1400 K in 9 ps and then to 100 K, and relaxed it. r²SCAN at 500 eV (PAW, Γ point, dipole correction) then relaxed it for up to 12 steps, towards 0.12 eV/Å. Atoms tagged 0 stayed where the potentials put them, and those tagged 2 moved as one body. The undoped stacks' and crystalline oxides' values were calculated beforehand in the DFT code, with the same PAW files. A threshold shift is the vacuum step of a blank, which is the same stack with a layer of HfO₂, less this stack's. In trials with Tc alone, no chain of bonds joined the silica to the hafnia in 8 of 11 cells. The shift of such a cell is that of two separate faces with the oxide between them, and not of a bonded gate stack.", "check_against_measurements": "This method missed its check: for six elements, differences between mean shifts were 0.32 V off, where 0.25 was allowed and predicting no change gives 0.44. That supports a large change's direction, and not its size. The other quantities are unchecked. No measured shift was compared for Ge. No measured shift was compared for Tc.", "limits": "There is no silicon channel, gate metal or fixed charge, and the layer was put at the interface by hand. The potentials have no explicit long-range electrostatics. PET-MAD's energies favour large dipoles more than r²SCAN's do, so it probably exaggerates differences between layers. The slab's free faces can set its gap. The melt's height is fixed by an assumed volume for each oxide, which the added thickness mostly repeats.", "note": "This is one small glass. Its step scatters from glass to glass by 0.6 to 1.2 V, depending on the layer, so only the mean of many is a prediction. A state's shares are as the DFT code divides it among the atoms, and another division would give other shares.", "zero_of_the_shifts": "The blank only adds HfO₂ to HfO₂, which should shift nothing, yet its vacuum step lies 0.26 ± 0.05 V from that of the stack with no layer, for an unknown cause. So the zero of these shifts is unsure by about that much, and those from the blank were mostly more negative than the measured ones.", "r2SCAN": {"vacuum_step_hafnia_less_silica_eV": -1.106, "slab_gap_eV": 1.587, "highest_filled_state_shares": {"O": 0.95, "Si": 0.0, "Hf": 0.05, "Ge": 0.0, "Tc": 0.0}, "lowest_empty_state_shares": {"O": 0.48, "Si": 0.0, "Hf": 0.03, "Ge": 0.0, "Tc": 0.49}, "threshold_shift_V": 0.13, "largest_force_left_eV_per_angstrom": 0.108, "dopants": {"Ge": {"effective_coordination_number": 3.95, "oxygen_bond_angstrom": 1.751, "share_of_its_oxygens_on_Si": 0.25, "share_of_its_oxygens_on_Hf": 0.5}, "Tc": {"effective_coordination_number": 3.89, "oxygen_bond_angstrom": 1.717, "share_of_its_oxygens_on_Si": 0.0, "share_of_its_oxygens_on_Hf": 0.4}}, "Si_O_Si_bridges": 47, "oxygens_on_one_Si": 2, "O_O_bonds": 0}, "structure_from_the_learned_potentials": {"cell_angstrom": [10.5, 10.5, 32.0], "elements": "O O O O O O Si O Si Si Si O O O O O Si Si Si O O O O O O Si Si Si O O O Si O O O O Si O O O O Si O O O O Si Si O O Si Si O O Si O O O O O Si Si Si Si O O O Si O O O Si O O Hf O O Hf O Hf O O O Hf O Hf O O O O Hf O Hf Hf Hf Hf O O O O O O Hf O O O Hf O Hf O O O O Hf O O Hf Hf O O O Hf O O Hf O Hf O O O Hf Hf O O O Hf Hf O O O O Hf O O O Ge O O O O O O O Tc O O Tc Tc O O O O O O O O O O Tc O Tc O O O Ge O Tc", "tags": "101110011011010001010010011000100001011110010000100011110011111001010101211122122221221112212111211211222111121122221212211221122111221221112221111111111111111111111111111111111", "positions_angstrom": [[7.74, 2.645, 9.921], [5.072, 6.774, 6.655], [5.863, 5.776, 9.856], [7.973, 4.432, 11.854], [1.136, 8.177, 12.118], [7.881, 7.636, 6.318], [1.552, 8.604, 6.66], [5.882, 8.201, 11.12], [4.328, 5.277, 9.906], [4.148, 9.952, 6.492], [8.333, 0.205, 11.812], [3.712, 6.223, 11.089], [2.979, 3.093, 6.562], [3.636, 1.952, 12.519], [3.766, 5.393, 8.384], [9.77, 1.144, 8.749], [4.413, 2.364, 6.793], [5.833, 9.078, 12.505], [8.202, 1.289, 9.153], [4.17, 3.754, 10.468], [1.189, 4.68, 8.144], [5.832, 3.13, 6.485], [1.855, 0.119, 12.303], [2.469, 7.542, 7.525], [9.342, 5.638, 5.596], [0.847, 6.643, 11.761], [3.408, 0.439, 12.015], [9.357, 4.074, 6.043], [6.7, 7.83, 8.509], [0.802, 9.751, 7.524], [1.075, 6.512, 10.138], [0.252, 5.694, 9.005], [4.373, 0.968, 5.945], [9.897, 6.681, 8.004], [2.63, 5.498, 6.062], [8.039, 6.857, 10.577], [3.447, 0.871, 8.947], [8.481, 1.776, 12.209], [0.681, 9.828, 10.081], [6.044, 2.717, 11.994], [9.861, 6.2, 12.181], [7.42, 2.819, 6.765], [1.883, 1.278, 8.763], [4.162, 4.396, 12.971], [0.444, 3.66, 5.955], [4.423, 2.023, 8.382], [1.805, 4.212, 6.687], [0.62, 0.262, 8.763], [7.065, 10.102, 12.562], [3.784, 10.035, 8.085], [9.432, 7.019, 6.464], [6.34, 7.835, 6.932], [4.414, 9.848, 12.653], [9.663, 4.868, 9.894], [6.584, 7.225, 10.011], [1.785, 5.659, 12.636], [8.34, 2.939, 5.357], [7.462, 1.465, 7.698], [7.869, 9.346, 18.307], [3.778, 0.472, 10.449], [4.511, 3.179, 11.968], [8.843, 5.563, 11.111], [3.382, 5.767, 12.626], [3.541, 6.37, 7.11], [8.438, 3.956, 7.441], [7.956, 0.072, 10.201], [2.795, 9.296, 5.787], [7.564, 2.915, 11.509], [5.598, 9.187, 6.367], [9.716, 9.988, 12.216], [0.24, 7.899, 5.921], [0.708, 9.661, 11.685], [7.769, 3.092, 24.625], [2.867, 6.19, 17.841], [10.268, 4.69, 21.265], [4.944, 8.59, 19.061], [7.769, 10.093, 24.625], [3.93, 1.338, 25.122], [9.3, 2.888, 16.923], [1.265, 6.587, 26.217], [7.813, 1.34, 26.582], [10.297, 6.589, 24.823], [10.296, 3.089, 24.825], [2.332, 3.068, 22.521], [2.56, 4.838, 26.593], [1.266, 3.087, 26.218], [0.965, 3.028, 21.015], [1.15, 6.233, 20.74], [8.934, 1.324, 23.01], [7.812, 4.839, 26.58], [6.52, 3.086, 26.212], [1.121, 8.346, 22.15], [9.183, 4.838, 25.109], [7.536, 3.093, 22.502], [10.254, 1.398, 21.385], [4.939, 8.208, 21.267], [0.119, 1.337, 26.638], [6.202, 3.115, 20.916], [9.184, 6.653, 21.025], [5.373, 1.336, 26.643], [9.138, 4.967, 15.011], [1.326, 0.179, 20.613], [1.266, 10.086, 26.218], [0.118, 4.839, 26.639], [2.519, 6.591, 24.636], [10.319, 4.367, 19.059], [5.075, 4.852, 21.26], [5.162, 10.077, 16.746], [4.956, 1.463, 21.25], [10.295, 10.087, 24.826], [6.29, 6.611, 20.949], [1.158, 1.278, 22.867], [5.044, 10.087, 24.83], [6.519, 6.586, 26.211], [2.56, 1.341, 26.594], [5.372, 8.336, 26.643], [0.768, 10.356, 18.65], [9.183, 1.338, 25.11], [8.958, 3.032, 21.083], [2.518, 3.092, 24.634], [7.77, 6.591, 24.624], [2.343, 10.119, 22.405], [1.206, 1.923, 18.062], [2.56, 8.34, 26.591], [3.932, 8.337, 25.12], [8.825, 8.363, 23.027], [7.671, 6.666, 22.485], [5.372, 4.837, 26.642], [7.812, 8.339, 26.579], [9.608, 0.949, 19.166], [7.615, 10.05, 22.582], [2.359, 6.5, 22.479], [0.118, 8.336, 26.64], [5.044, 3.087, 24.83], [6.444, 4.863, 22.745], [6.52, 10.086, 26.212], [9.183, 8.337, 25.109], [3.73, 3.118, 21.036], [3.684, 1.35, 22.917], [3.584, 8.294, 22.941], [5.044, 6.586, 24.828], [3.93, 4.837, 25.121], [2.518, 10.093, 24.635], [3.715, 4.851, 22.934], [5.076, 5.119, 18.977], [5.365, 6.878, 14.595], [0.131, 8.613, 19.368], [4.104, 4.174, 16.562], [2.686, 9.874, 17.946], [3.828, 6.791, 13.795], [8.689, 8.263, 15.142], [6.531, 10.248, 20.61], [5.14, 6.848, 16.358], [0.226, 3.36, 17.691], [7.145, 1.445, 18.658], [3.769, 6.567, 21.032], [7.55, 4.496, 15.266], [7.909, 0.135, 19.363], [4.664, 1.032, 19.028], [6.394, 1.294, 22.678], [8.913, 10.236, 21.031], [1.164, 4.808, 22.787], [7.05, 4.756, 16.868], [0.863, 7.586, 15.088], [9.811, 6.885, 17.237], [1.092, 4.291, 16.604], [0.038, 9.653, 16.883], [8.943, 4.864, 22.904], [4.4, 10.024, 18.226], [3.94, 10.057, 21.111], [10.086, 8.078, 16.075], [6.081, 8.26, 13.891], [7.303, 2.905, 14.791], [6.44, 5.547, 14.236], [0.122, 7.688, 20.794], [6.334, 8.442, 22.672], [4.365, 5.559, 17.464]]}, "structure_after_r2SCAN": {"cell_angstrom": [10.5, 10.5, 32.0], "elements": "O O O O O O Si O Si Si Si O O O O O Si Si Si O O O O O O Si Si Si O O O Si O O O O Si O O O O Si O O O O Si Si O O Si Si O O Si O O O O O Si Si Si Si O O O Si O O O Si O O Hf O O Hf O Hf O O O Hf O Hf O O O O Hf O Hf Hf Hf Hf O O O O O O Hf O O O Hf O Hf O O O O Hf O O Hf Hf O O O Hf O O Hf O Hf O O O Hf Hf O O O Hf Hf O O O O Hf O O O Ge O O O O O O O Tc O O Tc Tc O O O O O O O O O O Tc O Tc O O O Ge O Tc", "tags": "101110011011010001010010011000100001011110010000100011110011111001010101211122122221221112212111211211222111121122221212211221122111221221112221111111111111111111111111111111111", "positions_angstrom": [[7.732, 2.646, 9.912], [5.072, 6.774, 6.655], [5.867, 5.778, 9.859], [7.971, 4.437, 11.846], [1.127, 8.179, 12.104], [7.881, 7.636, 6.318], [1.552, 8.604, 6.66], [5.893, 8.219, 11.099], [4.332, 5.277, 9.906], [4.148, 9.952, 6.492], [8.342, 0.219, 11.81], [3.719, 6.225, 11.088], [2.979, 3.093, 6.562], [3.647, 1.945, 12.519], [3.766, 5.393, 8.384], [9.77, 1.144, 8.749], [4.413, 2.364, 6.793], [5.85, 9.09, 12.484], [8.202, 1.289, 9.153], [4.172, 3.754, 10.468], [1.189, 4.68, 8.144], [5.832, 3.13, 6.485], [1.864, 0.116, 12.3], [2.469, 7.542, 7.525], [9.342, 5.638, 5.596], [0.852, 6.642, 11.759], [3.418, 0.434, 12.013], [9.357, 4.074, 6.043], [6.7, 7.83, 8.509], [0.802, 9.751, 7.524], [1.082, 6.5, 10.137], [0.252, 5.694, 9.005], [4.373, 0.968, 5.945], [9.897, 6.681, 8.004], [2.63, 5.498, 6.062], [8.046, 6.86, 10.574], [3.447, 0.871, 8.947], [8.494, 1.792, 12.191], [0.681, 9.832, 10.08], [6.048, 2.724, 11.992], [9.869, 6.19, 12.174], [7.42, 2.819, 6.765], [1.883, 1.278, 8.763], [4.161, 4.395, 12.97], [0.444, 3.66, 5.955], [4.423, 2.023, 8.382], [1.805, 4.212, 6.687], [0.62, 0.262, 8.763], [7.061, 10.137, 12.551], [3.784, 10.035, 8.085], [9.432, 7.019, 6.464], [6.34, 7.835, 6.932], [4.421, 9.839, 12.648], [9.662, 4.867, 9.888], [6.591, 7.225, 10.009], [1.797, 5.674, 12.64], [8.34, 2.939, 5.357], [7.462, 1.465, 7.698], [7.956, 9.497, 18.191], [3.784, 0.474, 10.447], [4.513, 3.18, 11.968], [8.848, 5.564, 11.105], [3.393, 5.77, 12.625], [3.541, 6.37, 7.11], [8.438, 3.956, 7.441], [7.964, 0.074, 10.201], [2.795, 9.296, 5.787], [7.562, 2.922, 11.498], [5.598, 9.187, 6.367], [9.723, 10.002, 12.217], [0.24, 7.899, 5.921], [0.71, 9.666, 11.682], [7.834, 3.17, 24.525], [2.921, 6.315, 17.813], [10.343, 4.764, 21.162], [5.07, 8.671, 18.974], [7.833, 10.171, 24.526], [3.995, 1.416, 25.023], [9.452, 2.903, 16.797], [1.33, 6.665, 26.118], [7.878, 1.418, 26.483], [10.362, 6.667, 24.724], [10.361, 3.167, 24.726], [2.407, 3.145, 22.425], [2.625, 4.916, 26.494], [1.33, 3.165, 26.118], [1.043, 3.104, 20.926], [1.201, 6.319, 20.645], [9.008, 1.401, 22.91], [7.877, 4.918, 26.481], [6.585, 3.165, 26.112], [1.188, 8.425, 22.061], [9.247, 4.916, 25.01], [7.608, 3.173, 22.408], [10.34, 1.478, 21.3], [4.989, 8.264, 21.171], [0.184, 1.416, 26.538], [6.275, 3.192, 20.831], [9.236, 6.736, 20.922], [5.438, 1.415, 26.544], [9.178, 4.957, 14.939], [1.41, 0.247, 20.521], [1.331, 10.165, 26.118], [0.183, 4.917, 26.54], [2.584, 6.669, 24.537], [10.431, 4.391, 18.942], [5.145, 4.919, 21.189], [5.21, 10.136, 16.645], [5.032, 1.538, 21.162], [10.36, 10.165, 24.727], [6.345, 6.676, 20.871], [1.232, 1.349, 22.779], [5.108, 10.166, 24.731], [6.584, 6.664, 26.112], [2.625, 1.419, 26.495], [5.437, 8.414, 26.543], [0.867, 10.419, 18.562], [9.248, 1.416, 25.011], [9.03, 3.098, 20.986], [2.582, 3.17, 24.535], [7.835, 6.67, 24.525], [2.42, 10.195, 22.304], [1.349, 1.975, 17.97], [2.625, 8.418, 26.492], [3.997, 8.415, 25.021], [8.9, 8.45, 22.914], [7.738, 6.746, 22.384], [5.437, 4.915, 26.543], [7.877, 8.417, 26.48], [9.714, 1.059, 19.049], [7.705, 10.142, 22.475], [2.416, 6.575, 22.38], [0.183, 8.414, 26.54], [5.108, 3.166, 24.731], [6.511, 4.938, 22.665], [6.584, 10.164, 26.113], [9.248, 8.416, 25.01], [3.804, 3.191, 20.943], [3.754, 1.42, 22.812], [3.651, 8.366, 22.838], [5.109, 6.665, 24.729], [3.995, 4.915, 25.022], [2.582, 10.172, 24.536], [3.775, 4.929, 22.84], [5.156, 5.208, 18.893], [5.413, 6.882, 14.554], [0.208, 8.693, 19.279], [4.109, 4.279, 16.511], [2.772, 9.858, 17.872], [3.866, 6.793, 13.785], [8.828, 8.304, 15.044], [6.64, 10.428, 20.467], [5.218, 6.916, 16.321], [0.361, 3.403, 17.573], [7.239, 1.588, 18.495], [3.821, 6.632, 20.929], [7.599, 4.478, 15.236], [8.004, 0.298, 19.234], [4.73, 1.096, 18.912], [6.461, 1.371, 22.594], [9.007, 10.321, 20.91], [1.226, 4.884, 22.687], [7.14, 4.749, 16.844], [1.018, 7.657, 15.039], [9.929, 6.949, 17.165], [1.235, 4.344, 16.501], [0.131, 9.71, 16.795], [9.01, 4.945, 22.793], [4.475, 10.079, 18.135], [4.028, 10.127, 21.006], [10.212, 8.13, 15.996], [6.139, 8.248, 13.843], [7.349, 2.883, 14.782], [6.465, 5.522, 14.219], [0.172, 7.774, 20.712], [6.411, 8.554, 22.526], [4.398, 5.653, 17.414]]}, "run_times": ["melt and quench of 2 cells with the learned potential PET-MAD, 64 runs (177 atoms): 2,318 to 9,558 s each on 4 vCPUs (AMD EPYC, Intel Xeon).", "r²SCAN relaxation, 124 runs (177 atoms): 171 to 2,116 s each on 16 vCPUs (AMD EPYC, Intel Xeon).", "HSE06 single point, 3 runs (177 atoms): 938 to 993 s each on 16 vCPUs (AMD EPYC)."]}